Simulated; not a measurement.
{"formula": "Rb3Y3SnSe8", "space_group": "R-3m", "property": "electric field gradients and quadrupole couplings", "method": {"name": "r²SCAN+rVV10", "program": "dft", "known_error": "In our tests on 74 crystals, 83 quadrupole couplings of various elements lay typically 10% from the measured ones, and within 25% four times in five, though small ones can be far off."}, "notes": ["The gradients are for atoms at rest. Vzz is the tensor's principal value of largest size. A coupling is the size of eQVzz/h, for the isotope's tabulated quadrupole moment Q (Stone, IAEA, INDC(NDS)-0833, 2021). A site's number counts its element's sites in the structure's order.", "Spin–orbit coupling is left out, which can move the gradients at and beside Sn. In our tests it moved some heavy elements' by next to nothing, and Bi's in Bi₂Se₃ by over half.", "The remaining notes are on the crystal's structure and ground state.", "With spin–orbit coupling a gap in r²SCAN+rVV10 is usually too narrow, so it needn't be nearer the real one than the gap without."], "caution": "The crystal's structure or ground state is in some doubt; see the notes after the results.", "values": {"sites": {"Rb": {"Vzz_1e21_V_per_m2": -5.87, "asymmetry": 0.34, "Vzz_axis": "along c", "isotope": "87Rb", "quadrupole_coupling_size_MHz": 18.9, "highest_NQR_line_MHz": 9.66}, "Y": {"Vzz_1e21_V_per_m2": 2.37, "asymmetry": 0.04}, "Sn": {"Vzz_1e21_V_per_m2": -1.51, "asymmetry": 0.0}, "Se1": {"Vzz_1e21_V_per_m2": 1.48, "asymmetry": 0.0}, "Se2": {"Vzz_1e21_V_per_m2": 21.8, "asymmetry": 0.04}}}, "structure": {"cell": {"a": 8.233, "c": 24.199}, "sites": [["Rb", "9d", 0.5, 0, 0.5], ["Y", "9e", 0.5, 0, 0], ["Sn", "3a", 0, 0, 0], ["Se", "6c", 0, 0, 0.268], ["Se", "18h", 0.1599, 0.8401, 0.064]], "relaxed_in": "r²SCAN+rVV10", "starting_structure": "a calculated one from the Alexandria database"}, "ground_state": {"method": "r²SCAN+rVV10", "program": "dft", "energy_above_hull_meV_per_atom": 32, "magnetic_order": "none"}, "notes_on_the_results": {"notes": ["The remaining notes are on the crystal's structure and ground state.", "In r²SCAN+rVV10, a gap as narrow as this crystal's is often half the real one, or less."]}, "run_times": {"this_property": ["r²SCAN+rVV10 single point with electric field gradients (15 atoms, 108 k-points): 51 s on 4 vCPUs (Intel Xeon)."]}}